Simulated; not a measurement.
{"formula": "Sr3IrAg", "space_group": "C2/m", "property": "electric field gradients and quadrupole couplings", "method": {"name": "r²SCAN", "program": "dft", "known_error": "These runs use the DFT code's usual PAW data, as the ground state did."}, "notes": ["The gradients are for atoms at rest. Vzz is the tensor's principal value of largest size. A coupling is the size of eQVzz/h, for the isotope's tabulated quadrupole moment Q (Stone, IAEA, INDC(NDS)-0833, 2021). A site's number counts its element's sites in the structure's order.", "Spin–orbit coupling is left out, which can move the gradients at and beside Ir. In our tests it moved some heavy elements' by next to nothing, and Bi's in Bi₂Se₃ by over half.", "The gradients are those of the magnetic state, whose order, uneven filling of the orbitals or slight distortion can give a site a gradient or an asymmetry that the structure's symmetry forbids. Where it makes a site's atoms differ, the largest is given. An NQR line leaves out the hyperfine field of that order, which would split it.", "The remaining notes are on the crystal's structure and ground state.", "r²SCAN can give a metal moments that are too large, or that the real one lacks, and can choose the wrong order."], "caution": "Some of these results are doubtful; see the notes after them.", "structure": {"cell": {"a": 17.296, "b": 4.481, "c": 8.974, "beta": 90.53}, "sites": [["Sr", "4i", 0.067, 0, 0.1895], ["Sr", "4i", 0.2335, 0, 0.8046], ["Sr", "4i", 0.3963, 0, 0.4358], ["Ir", "4i", 0.2289, 0, 0.4638], ["Ag", "4i", 0.4221, 0, 0.0713]], "relaxed_in": "r²SCAN", "starting_structure": "a calculated one from the Alexandria database"}, "values": {"sites": {"Sr1": {"Vzz_1e21_V_per_m2": 2.72, "asymmetry": 0.14, "isotope": "87Sr", "quadrupole_coupling_size_MHz": 20.1, "highest_NQR_line_MHz": 3.34}, "Sr2": {"Vzz_1e21_V_per_m2": -4.86, "asymmetry": 0.83, "isotope": "87Sr", "quadrupole_coupling_size_MHz": 35.8, "highest_NQR_line_MHz": 5.62}, "Sr3": {"Vzz_1e21_V_per_m2": -5.38, "asymmetry": 0.73, "isotope": "87Sr", "quadrupole_coupling_size_MHz": 39.7, "highest_NQR_line_MHz": 6.32}, "Ir": {"Vzz_1e21_V_per_m2": 4.48, "asymmetry": 0.66, "Vzz_axis": "at 80° to its shortest bond (to Ir)", "isotope": "191Ir", "quadrupole_coupling_size_MHz": 88.4, "highest_NQR_line_MHz": 47.4}, "Ag": {"Vzz_1e21_V_per_m2": -6.68, "asymmetry": 0.06}}}, "ground_state": {"method": "r²SCAN", "program": "dft", "energy_above_hull_meV_per_atom": 57, "magnetic_order": "ferromagnetic", "kind_of_order_is_decided_in_this_method": false}, "notes_on_the_results": {"notes": ["The gradient at Ir is less sure than the known error says.", "At Sr1, Sr2, Sr3 and Ag, a coarser mesh of k-points may change the gradient by up to a quarter, or by 0.04 × 10²¹ V/m² where it is small.", "Where the asymmetry is near 1, Vzz's sign and axis say little.", "The remaining notes are on the crystal's structure and ground state.", "The magnetic order is undecided, since the lowest states are too close to rank with confidence."]}, "run_times": {"this_property": ["r²SCAN single point with electric field gradients (10 atoms, 1,260 k-points, spin-polarised): 3.3 min on 16 vCPUs (Intel Xeon).", "r²SCAN single point with electric field gradients on a coarser k-mesh as a check (10 atoms, 576 k-points, spin-polarised): 4.3 min on 16 vCPUs (Intel Xeon).", "Together these used 2.0 vCPU-hours."]}}